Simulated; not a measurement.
{"material": "A monolayer of Ge₂SSe (Ge and S above, Ge and Se below), of SnS's type", "series": ["Monolayers of SnS's type, with X and S above, X and Se below: the element X changes", "Monolayers of SnS's type, with Ge and X above, Ge and Se below: the element X changes", "Monolayers of SnS's type, with Ge and S above, Ge and X below: the element X changes", "Monolayers of SnS's type, with X and S above, Ge and Se below: the element X changes", "Monolayers of SnS's type, with Ge and S above, X and Se below: the element X changes"], "method": "Plane-wave PAW DFT in VASP, with static nuclei and a dipole correction, for a free-standing layer. It's relaxed in r²SCAN+rVV10 at 600 eV and 10×10 k-points, and everything is relaxed again in each of r²SCAN, PBEsol and LDA. The polar form's lattice is relaxed. HSE06 gives single points on the r²SCAN+rVV10 structures, at 350 eV and 8×8 k-points. Levels are generalised Kohn–Sham ones, on the mesh and the lines of symmetry, or for HSE06 on its mesh and at the main method's edges and valleys. Spin–orbit coupling is left out unless it's named, and starts with spin were tried in r²SCAN+rVV10. The layer's type of structure is assumed, and it may never have been made in that form. The polar form is tested by shaking it and relaxing it again without symmetry, in one cell. A reversal is the same in every cell, on the polar form's lattice. Its path is a climbing-image elastic band without symmetry, by way of the lowest of several forms that lie midway between the polarities. Any other of those that lies under that band's top gets a band too, and the lowest top, to within 1%, is the barrier. It's tested for a lower way beside it, by its curvatures or, if it's a midway form, by a shake. HSE06's barrier is only the highest of its energies at the summits and wells of r²SCAN+rVV10's path, and not its own saddle's. Real layers switch by nuclei and moving walls, so the barrier gives no coercive field or Curie temperature. The FFT grids are set by hand, so that compared runs share them, and VASP warns wherever one is under its accurate size.", "definitions": "The layer has two puckered planes, in a rectangular cell of 4 atoms. Its polar shift is the metals' along x (armchair), against the chalcogens that they face across the layer. The polarisation is the dipole per area, from Berry phases on the straight way from no shift, and the effective charge is a metal's share of that dipole over the shift. The potential's step is the electrostatic potential in the vacuum above less that below, and so is positive where the dipole points up. An electron's vacuum level is that much higher below than above. The barrier is the top of the path over the polar form, with that form's lattice held. A free lattice could instead turn its polar axis by way of the form with the shift along the diagonal, which lies far lower.", "known_errors": ["Against measurements, r²SCAN+rVV10's mean absolute error, as a share of their mean, is 0.4% for lattice constants (16 values; 8% in changes between like cases, with 15 of 16 the right way; mark met); 21% for polar displacements in the types of NbOI₂ and CuInP₂S₆ (8 values, mostly too low; 33% in changes between like cases, with 5 of 5 the right way; mark missed); 5% for the metals' pairing in NbOI₂'s type (3 values, mostly too high; 16% in changes between like cases, with 3 of 3 the right way; mark met); and it's right on whether one cell is polar, antipolar or centred for 17 of 17 compounds (mark met). The marks are our own, and were set beforehand. Nearly all those measurements are of bulk crystals, and some at room temperature. They don't include the lattices of SnS, SnSe, GeS or GeSe, on which the methods differ far more.", "Polarisations and barriers weren't checked against measurements. In an early sample of these monolayers, r²SCAN+rVV10's barriers differ from the RPA's by 4.6% (4 cases, mostly above, and 8% at worst). A barrier depends steeply on the lattice. Repeats with other shakes and four times the search found no lower form, and moved the relaxed barriers by up to 0.2 meV a cell in SnS, GeSe and In₂Se₃, and 2.5 meV (0.9%) in CuInP₂S₆.", "In an early sample, Quantum ESPRESSO differs from VASP by 0.1% (2 cases, mostly below, and 0.8% at worst) in the polarisation, and 3.0% (2 cases, and 47% at worst) in the barrier. Each such percentage is the sum of the differences' sizes over the sum of the values'. A later case can differ by more than the sample's worst.", "Band edges and gaps weren't checked against measurements. These methods' gaps, HSE06's included, are usually under a free layer's quasiparticle gap."], "doubts": ["Some of these results are doubtful; see the notes after them."], "verdict": {"r²SCAN+rVV10": "The polar form is a local minimum.", "r²SCAN": "The polar form is a local minimum.", "PBEsol": "The polar form is a local minimum.", "LDA": "The polar form is a local minimum.", "methods_agree_on_whether_it_has_a_stable_polar_form": "yes", "lower_forms": "Another form, listed below or met on the path of reversal, lies under it by at least 22 meV a cell in r²SCAN+rVV10."}, "form_relaxed_from_a_polar_start": {"r²SCAN+rVV10": {"lattice_A": [4.64, 3.647], "thickness_A": 2.6, "polar_shift_A": 0.647}, "r²SCAN": {"lattice_A": [4.749, 3.64], "thickness_A": 2.61, "polar_shift_A": 0.706}, "PBEsol": {"lattice_A": [4.065, 3.846], "thickness_A": 2.49, "polar_shift_A": 0.308}, "LDA": {"lattice_A": [4.011, 3.818], "thickness_A": 2.48, "polar_shift_A": 0.29}, "r²SCAN+rVV10_bonds_A": ["Ge: 1 S at 2.40, 2 Se at 2.53, 2 Se at 3.42", "Ge: 2 S at 2.44, 1 Se at 2.54, 2 S at 3.56"], "polarisation_pC_per_m": {"r²SCAN+rVV10": 524.0, "r²SCAN": 536.0, "PBEsol": 330.0, "LDA": 328.0, "HSE06": 520.0}, "effective_charge_e": {"r²SCAN+rVV10": 4.3, "r²SCAN": 4.1, "PBEsol": 5.2, "LDA": 5.4, "HSE06": 4.2}, "potential's_step_V": {"r²SCAN+rVV10": -0.005, "r²SCAN": 0.001, "PBEsol": -0.008, "LDA": -0.01, "HSE06": 0.013}, "gap_eV": {"r²SCAN+rVV10": 1.831, "r²SCAN": 1.953, "PBEsol": 1.024, "PBEsol with spin–orbit coupling": 0.986, "LDA": 0.962, "HSE06": 2.168}, "valence_and_conduction_edges_against_the_vacuum_above_eV": {"r²SCAN+rVV10": [-5.226, -3.396], "r²SCAN": [-5.301, -3.348], "PBEsol": [-4.425, -3.4], "PBEsol with spin–orbit coupling": [-4.412, -3.426], "LDA": [-4.524, -3.562], "HSE06": [-5.375, -3.206]}, "their_places": {"r²SCAN+rVV10": ["0.76 of the way from Γ to X", "0.80 of the way from Γ to Y"], "PBEsol with spin–orbit coupling": ["0.80 of the way from Γ to X", "0.81 of the way from Γ to Y"], "HSE06": ["0.76 of the way from Γ to X", "0.80 of the way from Γ to Y"]}}, "other_forms'_energies_on_that_lattice_meV_per_cell": {"with no polar shift": {"r²SCAN+rVV10": 757.12, "r²SCAN": 910.21, "PBEsol": 77.36, "LDA": 67.57, "HSE06": 717.1}, "with the shift turned along y": {"r²SCAN+rVV10": 725.94, "r²SCAN": 866.62, "PBEsol": 60.71, "LDA": 51.52}, "with the cell's two metals shifted opposite ways": {"r²SCAN+rVV10": 238.08, "r²SCAN": 240.43, "PBEsol": "relaxes to the polar form", "LDA": "relaxes to the polar form"}, "relaxed from a start with the two planes slid opposite ways, and the metals close together between the chalcogens": {"r²SCAN+rVV10": -21.93, "r²SCAN": 8.43, "PBEsol": 68.74, "LDA": 103.69}}, "other_forms'_energies_on_their_own_lattices_meV_per_cell": {"with no polar shift": {"r²SCAN+rVV10": 209.12, "r²SCAN": 251.48, "PBEsol": 41.92, "LDA": 38.88}, "with the shift along the diagonal": {"r²SCAN+rVV10": 121.79, "r²SCAN": 151.17, "PBEsol": 14.96, "LDA": 13.51}}, "reversal_with_the_lattice_held": {"barrier_meV_per_cell": {"r²SCAN+rVV10": 594.57, "r²SCAN": 689.68, "PBEsol": 60.71, "LDA": 51.52, "HSE06": 571.13}, "methods_agree_that_the_top_is_above_the_polar_form": "yes", "route": {"r²SCAN+rVV10": "Relaxed along its whole length. At its top the upper and lower metals' shifts are −0.04 and −0.34 Å along x, and their mean is 0.23 Å along y.", "r²SCAN": "Relaxed along its whole length. At its top the upper and lower metals' shifts are −0.07 and −0.37 Å along x, and their mean is 0.27 Å along y.", "PBEsol": "By the form with the shift turned along y, which is its top to within 0.5 meV.", "LDA": "By the form with the shift turned along y, which is its top to within 0.5 meV."}, "r²SCAN+rVV10_path": {"distance_over_all_atoms_A": [0.0, 0.23, 0.44, 0.71, 0.9, 1.12, 1.35, 1.67, 1.95, 2.15], "energy_meV_per_cell": [0.0, 136.9, 386.2, 328.0, 307.0, 480.5, 594.6, 340.7, 53.1, 0.2], "polar_shift_A": [0.65, 0.51, 0.36, 0.16, 0.05, -0.05, -0.19, -0.42, -0.57, -0.65], "bonds_at_the_top_A": ["Ge: 1 S at 2.35, 1 Se at 2.59, 1 Se at 2.61, 1 Se at 3.32, 1 Se at 3.34", "Ge: 1 Se at 2.46, 1 S at 2.63, 1 S at 2.77, 1 S at 3.19, 1 S at 3.31"], "largest_force_left_at_the_top_eV_per_A": 0.02}}, "other_forms_in_larger_cells": {"search": "The learned potential PET-MAD relaxed 96 shaken starts in cells of 1×1, 2×1, 1×2, 3×1 and 2×2, on the polar form's lattice. It found no other form lower than 10 meV an atom above the polar one."}, "r²SCAN+rVV10_structure_relaxed_from_a_polar_start": {"cell_A": [[4.6402, 0.0, 0.0], [0.0, 3.6469, 0.0], [0.0, 0.0, 17.0]], "fractional_positions": {"Ge": "0.1298 0.0000 0.5763; 0.6006 0.5000 0.4236", "S": "0.4742 0.5000 0.5603", "Se": "0.9772 0.0000 0.4331"}}, "notes_on_the_results": {"doubts": ["In r²SCAN+rVV10 and r²SCAN the gap closes with no polar shift or at the top, so those energies depend more on the k-mesh."]}, "run_times": ["r²SCAN+rVV10 relaxation in VASP, 11 runs (4 atoms): 183 to 765 s each on 16 vCPUs (AMD EPYC, Intel Xeon).", "r²SCAN+rVV10 single point and bands in VASP (4 atoms): 131 s on 32 vCPUs (AMD EPYC).", "r²SCAN+rVV10 relaxation in VASP (4 atoms): 548 s on 8 vCPUs (AMD EPYC).", "r²SCAN+rVV10 elastic band in VASP, 2 runs (4 atoms): 1,540 to 1,904 s each on 32 vCPUs (AMD EPYC).", "r²SCAN+rVV10 Berry phases in VASP (4 atoms): 543 s on 32 vCPUs (AMD EPYC).", "r²SCAN relaxation in VASP, 10 runs (4 atoms): 138 to 993 s each on 16 vCPUs (AMD EPYC, Intel Xeon).", "r²SCAN single point and bands in VASP (4 atoms): 148 s on 32 vCPUs (Intel Xeon).", "r²SCAN relaxation in VASP (4 atoms): 440 s on 8 vCPUs (Intel Xeon).", "r²SCAN elastic band in VASP, 2 runs (4 atoms): 842 to 1,816 s each on 32 vCPUs (AMD EPYC).", "r²SCAN Berry phases in VASP (4 atoms): 318 s on 32 vCPUs (AMD EPYC).", "PBEsol relaxation in VASP, 8 runs (4 atoms): 178 to 1,004 s each on 8 vCPUs (AMD EPYC, Intel Xeon).", "PBEsol single point and bands in VASP (4 atoms): 100 s on 16 vCPUs (AMD EPYC).", "PBEsol single point and bands with spin–orbit coupling in VASP (4 atoms): 1,580 s on 32 vCPUs (AMD EPYC).", "PBEsol relaxation in VASP, 2 runs (4 atoms): 367 to 395 s each on 16 vCPUs (AMD EPYC).", "PBEsol elastic band in VASP (4 atoms): 234 s on 32 vCPUs (Intel Xeon).", "PBEsol Berry phases in VASP (4 atoms): 224 s on 16 vCPUs (AMD EPYC).", "LDA relaxation in VASP, 8 runs (4 atoms): 159 to 625 s each on 8 vCPUs (AMD EPYC, Intel Xeon).", "LDA single point and bands in VASP (4 atoms): 157 s on 16 vCPUs (AMD EPYC).", "LDA relaxation in VASP, 2 runs (4 atoms): 435 to 469 s each on 16 vCPUs (AMD EPYC).", "LDA elastic band in VASP (4 atoms): 387 s on 32 vCPUs (AMD EPYC).", "LDA Berry phases in VASP (4 atoms): 309 s on 16 vCPUs (AMD EPYC).", "HSE06 single point in VASP, 5 runs (4 atoms): 907 to 1,941 s each on 32 vCPUs (AMD EPYC).", "r²SCAN+rVV10 single points with spin in VASP, 2 runs (4 atoms): 545 to 720 s each on 16 vCPUs (AMD EPYC).", "HSE06 Berry phases in VASP (4 atoms): 544 s on 16 vCPUs (AMD EPYC).", "a search for other forms with the learned potential PET-MAD (16 atoms): 72 s on 16 vCPUs (AMD EPYC)."]}